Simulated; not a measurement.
{"fragment": "AlH3(N(CH3)3)", "formula": "AlC3H12N", "covered_by": "Cl*, 9 in the cell, or 8.0 a nm²", "face": "Mo(110)", "about": "Part of a network of reactions for the thermal atomic layer deposition of Mo on itself. The slab was cut from the crystal at rev-vdW-DF2's lattice (a = 3.149 Å), and is 6.7 Å thick, with its lowest 50% of atoms held. In rev-vdW-DF2's tests of this slab with Cl, CO and an adatom, a finer k-mesh than the energies' moved an energy of adsorption by up to 0.03 eV (1.5%), a wider cell (where the site was the same) by 0.02 eV (0.8%), and more held layers by 0.02 eV (0.9%), where the percentages are of those energies' mean size. ", "method": "Plane-wave PAW DFT in our DFT code. rev-vdW-DF2 made the structures and vibrations, from starts that learned potentials proposed, and r²SCAN+rVV10, optB88-vdW and RPBE are single points on those structures. optB88-vdW is close kin to rev-vdW-DF2, so their agreement shows little. RPBE has no dispersion, so it binds large fragments too weakly, to the slab and to each other. A star marks what is adsorbed. Energies are electronic, with no zero-point energy unless they say so. PET-MAD ran with D3 dispersion. The slab is Mo64, with its lowest 32 atoms held, in a cell of 1.12 nm² by 27.5 Å, with a dipole correction. Its k-mesh is 2×2 shifted for structures and 3×3 for energies, which are extrapolated from a Gaussian smearing of 0.2 eV. Each energy had a search for lower electronic states. rev-vdW-DF2's also tested for a magnet, and the other methods have spin only where it found one. In a bond or a structure the slab's atoms are marked (s) and the layer's (l), and z is from the slab's highest atom under the layer alone. Atoms count as bonded within 1.22 times the sum of their covalent radii plus 0.1 Å, and hollows of different stacking aren't told apart. Wavenumbers are with the slab held still, so by the reduced mass the stretch of a bond to one of its atoms is too low, by up to about half where that atom is much the lighter. The layer is held still too, so the stretch of a heavy atom's bond to one of its light atoms can be several times too low. The layer's copies are spectators, and whatever the equation names is added to them. Every structure has that same count, which stay whole on the slab but are arranged anew, and its energy is taken against the layer alone, as its own search arranged it, which needn't be the lowest way. What is added can squeeze the spectators into the rest of a small cell, which can cost more than on a wide face at this coverage. Only a metal atom that is added, bare or in a complex, may bond to spectators, and not if one of its ligands is their like. Any other bond to one counts as another species, and so as another step. Whether such a layer would form, or last at a process's temperature, isn't tested here.", "the_layer_alone_in_rev-vdW-DF2": {"copies_by_their_bonds": {"Cl to 3 Mo": 8, "Cl to 4 Mo": 1}}, "known_errors": ["Against 9 binding energies of H, O and small molecules on Ru, Rh and Ir, derived from measurements, the mean absolute error was 0.33 eV (29% of the mean size) in rev-vdW-DF2, 0.49 (43%) in r²SCAN+rVV10, 0.33 (29%) in optB88-vdW and 0.29 (25%) in RPBE. In rev-vdW-DF2, all of them were too strong. RPBE's error is mostly that of NH₃ and two alkanes, which it binds too weakly or not at all. In rev-vdW-DF2, 7 differences between them of over 0.2 eV (0.61 on average) were 25% off, and 100% had the right sign. So rev-vdW-DF2 missed our pass mark (0.2 eV and 25%, with differences under 50% off and 85% right in sign). Trends between faces are barely tested. No measured case had a halogen, a precursor or a large ligand, or was on Mo or a compound.", "In all 26 whole reactions that were checked against tabulated enthalpies (of metal halides, carbonyls and RuO₄), all four methods put the way from the gaseous precursor to the film too far uphill, by a mean 1.6 to 1.9 eV a molecule (47% to 57% of the mean size). Their spread doesn't show this error, and how it's shared among the steps is unknown.", "That check is of clean faces. Among spectators only two values were checked, water's binding among O on Ru and CO's barrier to burning among O on Rh (with 0.44 of a layer, against the measured 0.5), and the mean absolute error was 0.18 eV (20% of the mean size) in rev-vdW-DF2, 0.33 (37%) in r²SCAN+rVV10, 0.18 (21%) in optB88-vdW and 0.27 (30%) in RPBE. These are too few for a pass.", "A lower arrangement may exist. A fragment that is no step's reactant has seldom had such a start.", "Of 161 random states and tops on covered faces, a search twice as long from another seed found one lower by over 0.1 eV for 29 (18%), by 1.12 eV at most, and only a higher one for 25. It found one for 1 of the 2 that had none.", "In 14 random cases with no spin in the narrower cells, VASP's r²SCAN+rVV10 gave the saddles' heights over their two ends within 0.008 eV of this program's on average (1.0% of their mean size), and 0.04 eV at worst."], "search": "The learned potential PET-MAD relaxed 56 starts, and then 32 changes to the lowest. The starts brought the free molecule down onto the layer or into a hole in it, or took its poses from the clean face, so a lower form may lie behind a barrier. One more lay on top of the layer, with its bonds held until DFT took over. Some were set aside, as it broke up (6 starts); a spectator rose out of contact with the slab (1 start). Another learned potential relaxed the lowest again. DFT relaxed 6 of the proposed structures.", "reaction": "AlH3(N(CH3)3)(g) → AlH3(N(CH3)3)*", "its_energy_eV": {"covered": {"rev-vdW-DF2": -1.78, "r²SCAN+rVV10": -1.98, "optB88-vdW": -1.75, "RPBE": -0.32, "range": "1.66 eV, 114% of their mean size (0.23 eV without RPBE)", "signs": "agree"}, "clean": {"rev-vdW-DF2": -3.54, "r²SCAN+rVV10": -3.95, "optB88-vdW": -3.43, "RPBE": -2.6}}, "rise_from_the_clean_face_eV": {"rev-vdW-DF2": 1.76, "r²SCAN+rVV10": 1.98, "optB88-vdW": 1.68, "RPBE": 2.28, "range": "0.60 eV, 31% of their mean size (0.30 eV without RPBE)", "signs": "agree"}, "entrance": "PET-MAD pressed the molecule through the layer onto the slab and lifted it off in several ways, and DFT relaxed only the highest point of the lowest one or two, with the height of its centre held and springs that keep its bonds from stretching far, which can raise it. A point whose layer then moved by over 0.8 Å is passed over, so the easiest way in may be lower. It lay 4.7 Å from the slab, and at -0.23 eV against the free molecule in rev-vdW-DF2. So no clear barrier over the gas was seen, but the potential may hide one further in. The layer moved by up to 0.3 Å in that relaxation, so a point further in may lie higher.", "in_rev-vdW-DF2": {"bonded": "Al to 3 Mo; H to 1 Mo (×2); H to 2 Mo; Al to a spectator's Cl", "bonded_on_the_clean_face": "Al to 3 Mo; H to 1 Mo (×3)", "bonds_to_the_slab_Å": {"Al1–Mo(s)": [2.65, 2.67, 2.77], "H15–Mo(s)": [1.83], "H16–Mo(s)": [1.85, 1.95], "H17–Mo(s)": [1.84]}, "own_bonds_Å": {"Al1–N6": 2.03, "C2–N6": 1.49, "N6–C7": 1.49, "N6–C11": 1.49, "Al1–H15": 1.76, "Al1–H16": 1.94, "Al1–H17": 1.7}, "bader_charge_e": 0.4, "bader_charges_e": {"Al1": 2.1, "C2": 0.27, "N6": -1.14, "C7": 0.27, "C11": 0.27}, "work_function_eV": {"the_layer_alone": 4.59, "with_it": 3.45}, "wavenumbers_cm-1": "63 81 94 153 160 187 234 259 272 294 316 378 416 418 462 532 669 715 798 963 966 1033 1049 1086 1088 1184 1217 1218 1225 1346 1392 1393 1401 1423 1426 1431 1433 1435 1454 1455 1465 1551 2938 2940 2944 3020 3024 3028 3054 3056 3062", "to_the_nearest_spectators_Å": ["Al1–Cl(l) 2.43", "H16–Cl(l) 2.58", "H17–Cl(l) 2.65"], "structure_Å": "Al1 0.00 0.00 1.74; C2 -0.82 -1.65 3.99; H3 -0.31 -2.49 3.51; H4 -0.88 -1.82 5.07; H5 -1.83 -1.55 3.57; N6 -0.06 -0.39 3.73; C7 -0.75 0.73 4.44; H8 -1.77 0.85 4.03; H9 -0.20 1.67 4.28; H10 -0.81 0.51 5.51; C11 1.32 -0.55 4.28; H12 1.83 -1.37 3.76; H13 1.26 -0.78 5.35; H14 1.89 0.38 4.13; H15 -0.38 -1.69 1.45; H16 1.80 -0.32 1.09; H17 -1.27 1.09 1.45; Mo(s) 1.57 1.01 -0.30; Mo(s) -1.20 1.01 -0.39; Mo(s) -0.30 -1.59 -0.37; Mo(s) 2.48 -1.52 -0.15; Cl(l) 1.31 2.02 2.08; Cl(l) 4.26 -0.80 1.69; Cl(l) -1.83 3.57 2.21"}, "doubts": ["Some of these results are doubtful; see the notes after them."], "notes_on_the_results": {"doubts": ["On PET-MAD 6 of 56 starts of AlH3(N(CH3)3)* broke up, so it may split where it reaches the slab, as most of those starts put it in a ready hole in the layer. Its state is only the lowest that stayed whole.", "In rev-vdW-DF2 1 of 3 starts of AlH3(N(CH3)3)* on the clean face didn't stay as they were. The lowest of those became AlH2(N(CH3)3)* + H*, 0.11 eV above the given state, which may be short-lived.", "On PET-MAD 71 of 112 starts of AlH3(N(CH3)3)* on the clean face broke up, so it may split as it lands. Its state is only the lowest that stayed whole."]}, "run_times": ["a search for a fragment's layers with the learned potential PET-MAD (80 atoms): 1,005 s on 16 vCPUs (AMD EPYC).", "anneals by molecular dynamics, and relaxations with a learned potential, and not DFT (73 atoms): 76 s on one shared H100.", "relaxations with a learned potential, and not DFT, 2 runs (73 to 90 atoms): 2 s each on one shared H100.", "rev-vdW-DF2 relaxation of a slab in our DFT code, 11 runs (73 to 90 atoms): 45 to 371 s each on 16 vCPUs (AMD EPYC).", "rev-vdW-DF2 single point on a slab in our DFT code, with a search for lower electronic states, 5 runs (73 to 90 atoms): 24 to 1,126 s each on 16 vCPUs (AMD EPYC, Intel Xeon).", "a search for a fragment's poses with the learned potential PET-MAD (81 atoms): 736 s on 16 vCPUs (Intel Xeon).", "a search for a fragment's poses among spectators with the learned potential PET-MAD (90 atoms): 783 s on 16 vCPUs (AMD EPYC).", "r²SCAN+rVV10 single point on a slab in our DFT code, with a search for lower electronic states, 3 runs (73 to 90 atoms): 129 to 737 s each on 16 vCPUs (AMD EPYC, Intel Xeon).", "optB88-vdW single point on a slab in our DFT code, with a search for lower electronic states, 3 runs (73 to 90 atoms): 62 to 228 s each on 16 vCPUs (AMD EPYC, Intel Xeon).", "RPBE single point on a slab in our DFT code, with a search for lower electronic states, 3 runs (73 to 90 atoms): 37 to 63 s each on 16 vCPUs (AMD EPYC, Intel Xeon).", "rev-vdW-DF2 force constants of an adsorbate by finite differences in our DFT code, 3 runs (90 atoms): 458 to 1,889 s each on 16 vCPUs (AMD EPYC, Intel Xeon).", "rev-vdW-DF2 relaxation with a molecule's height held in our DFT code, with the learned potential PET-MAD choosing the steps, 2 runs (90 atoms): 112 to 236 s each on 16 vCPUs (Intel Xeon)."]}